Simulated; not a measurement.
{"formula": "Rb3CuO2", "space_group": "P2_1/c", "property": "refractive index and optical absorption", "method": {"name": "r²SCAN by independent particles, moved to HSE06's gap, without excitons, local fields, phonons or spin–orbit coupling", "program": "dft", "known_error": "In our tests on 54 crystals with direct gaps over 1.2 eV, it missed the refractive index measured below the gap by 3% on average, while Abbe numbers were about a quarter too high, and absorption near the edge was often only half the measured."}, "notes": ["The onsets share the error of HSE06's gap. In our tests on 80 compounds of Cu or Ag, HSE06 missed the measured gap by 0.35 eV on average, and was usually too narrow.", "The remaining notes are on the crystal's structure and ground state.", "r²SCAN puts Cu's and Ag's filled d levels too high, so such a compound's gap is typically 0.8 to 1.5 eV too narrow, and can close."], "structure": {"cell": {"a": 6.723, "b": 9.668, "c": 9.404, "beta": 111.98}, "sites": [["Rb", "4e", 0.2368, 0.0228, 0.3749], ["Rb", "4e", 0.2542, 0.0338, 0.9954], ["Rb", "4e", 0.2579, 0.7084, 0.1872], ["Cu", "4e", 0.2093, 0.1796, 0.673], ["O", "4e", 0.0079, 0.699, 0.3786], ["O", "4e", 0.4311, 0.0619, 0.7224]], "relaxed_in": "r²SCAN", "starting_structure": "a measured one from the Crystallography Open Database"}, "values": {"refractive_index_at_long_wavelengths": 1.77, "electronic_permittivity": 3.13, "refractive_index_at_589_nm": 1.82, "refractive_index_at_589_nm_by_polarisation": {"at 3° from c": 1.81, "along b": 1.83, "nearly perpendicular to the bc plane": 1.83}, "birefringence_at_long_wavelengths": 0.02, "birefringence_at_589_nm": 0.024, "abbe_number": 19, "onset_of_direct_absorption_at_1_per_μm_eV": 3.63, "onset_above_band_gap_eV": 0.57, "onset_of_direct_absorption_at_10_per_μm_eV": 4.61, "direct_absorption_at_589_nm_per_μm": 0, "efficiency_of_an_ideal_solar_cell_0.5_μm_thick_by_direct_absorption_percent": 1.1}, "ground_state": {"method": "r²SCAN", "program": "dft", "energy_above_hull_meV_per_atom": 0, "magnetic_order": "none"}, "notes_on_the_results": {"notes": ["Every transition is moved up by 1.17 eV, which makes the least direct gap 3.06 eV, as in HSE06. That is also its band gap, to within 0.02 eV.", "The transition across r²SCAN's least direct gap, at Γ, is forbidden or nearly so: its Kane energy 2|p|²/m is under 0.01 eV. The first transition at that point whose mean Kane energy is 1 eV or more lies 1.96 eV higher.", "Direct absorption that is under 1 per μm, but can still matter in a thick piece, begins at the least direct gap of 3.06 eV.", "The polarisations' onsets lie close together: their spread, from where one reaches 1 per μm to where all do, is 0.06 eV.", "Up to 10 eV, the mean ε₂, smoothed, has peaks of 0.82 at 4.2 eV, 3.8 at 5.3 eV, 3.7 at 5.8 eV and 2.9 at 8.0 eV.", "Sunlight (AM1.5G) offers 1.6 mA/cm² above the band gap of 3.06 eV, of which a film 500 nm thick on a mirror, with no reflection at its front, absorbs 0.4. With only the radiative loss of a perfect absorber with that gap, a film's efficiency would be 1.1%."]}, "run_times": {"this_property": ["HSE06 single point with band energies (24 atoms, 20 k-points, bands at 7 k-points): 42 s on 32 vCPUs (AMD EPYC).", "r²SCAN single point with independent-particle optics (24 atoms, 36 k-points, 105 empty bands): 16 min on 4 vCPUs (AMD EPYC).", "r²SCAN single point with independent-particle optics (24 atoms, 36 k-points, 1 k-point for the optics, 41 empty bands): 18 s on 16 vCPUs (AMD EPYC).", "Together these used 90 vCPU-minutes."]}}